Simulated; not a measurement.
{"formula": "Ni6Cu5As", "space_group": "Immm", "property": "plasma frequency and Fermi velocity", "method": {"name": "r²SCAN", "program": "The DFT code and BoltzTraP2 26.3.1", "known_error": "In our tests on 28 metals, its plasma frequencies missed the measured ones by 13% in the median and were mostly too high, most of all in the magnets Fe and FeSn, at 1.7 and 2.6 times the measured."}, "notes": ["BoltzTraP2 interpolated the bands from 645 irreducible k-points. The sums over the Fermi surface are at 300 K, without spin–orbit coupling. The plasma frequency is Drude's, unscreened. All electrons are taken to have one mean free path λ, which isn't calculated. Correlations that make electrons heavier are left out."], "structure": {"cell": {"a": 3.747, "b": 6.424, "c": 11.066}, "sites": [["Ni", "4g", 0, 0.2714, 0], ["Ni", "8l", 0, 0.238, 0.3369], ["Cu", "2b", 0, 0.5, 0.5], ["Cu", "4i", 0, 0, 0.1589], ["Cu", "4j", 0.5, 0, 0.3152], ["As", "2c", 0.5, 0.5, 0]], "relaxed_in": "r²SCAN", "starting_structure": "a calculated one from the Alexandria database"}, "values": {"plasma_frequency_eV": 4.47, "rms_fermi_velocity_1e5_m_per_s": 4.5, "resistivity_times_mean_free_path_1e-16_ohm_m2": 11.7, "lowest_plasma_frequency_eV": 3.79, "highest_plasma_frequency_eV": 5.38, "resistivity_times_mean_free_path_along_best_axis_1e-16_ohm_m2": 8.31, "resistivity_times_mean_free_path_along_worst_axis_1e-16_ohm_m2": 16.1}, "ground_state": {"method": "r²SCAN", "program": "dft", "energy_above_hull_meV_per_atom": 43, "magnetic_order": "none"}, "notes_on_the_results": {"notes": ["The plasma frequency is 5.38 eV along b, 4.09 along a and 3.79 along c, with a root mean square of 4.47. On their own k-mesh, these sums have 0.42 states per eV and atom at the Fermi level.", "The resistivity times λ is 8.31 × 10⁻¹⁶ Ω m² along b, 13.4 along a and 16.1 along c, with a harmonic mean of 11.7."]}, "run_times": {"this_property": ["r²SCAN single point with band energies, 5 runs (12 atoms, 324 k-points): from 12 s (bands at 98 k-points) to 35 s (bands at 320 k-points) on 16 vCPUs, summing to 97 s.", "BoltzTraP2, band interpolation and Boltzmann transport, 3 runs (12 atoms, 8 bands): from 9 s (98 irreducible k-points) to 11 s (645 irreducible k-points) on 4 vCPUs (AMD EPYC), summing to 30 s.", "Together these used 28 vCPU-minutes."]}}